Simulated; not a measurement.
{"formula": "TlIBr", "space_group": "I4/mmm", "property": "refractive index and optical absorption", "method": {"name": "r²SCAN+rVV10 by independent particles, moved to HSE06's gap, without excitons, local fields, phonons or spin–orbit coupling", "program": "dft", "known_error": "In our tests on 54 crystals with direct gaps over 1.2 eV, it missed the refractive index measured below the gap by 3% on average, while Abbe numbers were about a quarter too high, and absorption near the edge was often only half the measured."}, "notes": ["Local fields, which are strong in a molecule or a molecular ion, would lower the index most along its bonds, and can halve the birefringence. If p, d or f levels of Tl and I form a band edge, spin–orbit coupling mixes them, which can brighten a weak or forbidden transition, though not one that parity forbids.", "The onsets share the error of HSE06's gap. In our tests on ten halides of Tl or Pb, HSE06 without spin–orbit coupling missed the measured gap by 0.3 eV on average, either way.", "The remaining notes are on the crystal's structure and ground state.", "The gap of a halide in r²SCAN+rVV10 is typically 25 to 35% too narrow, by our tests.", "With spin–orbit coupling a gap in r²SCAN+rVV10 is usually too narrow, so it needn't be nearer the real one than the gap without."], "caution": "Some of these results are doubtful; see the notes after them.", "structure": {"cell": {"a": 4.482, "c": 22.826}, "sites": [["Tl", "4e", 0, 0, 0.1593], ["I", "4e", 0, 0, 0.4392], ["Br", "4e", 0, 0, 0.3014]], "relaxed_in": "r²SCAN+rVV10", "starting_structure": "a calculated one, made by putting other elements into a structure from the Materials Project or the Crystallography Open Database and relaxing it with the learned potential PET-OMat"}, "values": {"refractive_index_at_long_wavelengths": 2.39, "electronic_permittivity": 5.72, "refractive_index_at_589_nm": 2.67, "refractive_index_at_589_nm_by_polarisation": {"across c": 2.15, "along c": 3.48}, "birefringence_at_long_wavelengths": 0.891, "birefringence_at_589_nm": 1.333, "abbe_number": null, "onset_of_direct_absorption_at_1_per_μm_eV": 2.67, "onset_above_band_gap_eV": 0.34, "onset_of_direct_absorption_at_10_per_μm_eV": 2.84, "direct_absorption_at_589_nm_per_μm": 0, "efficiency_of_an_ideal_solar_cell_0.5_μm_thick_by_direct_absorption_percent": 8.2}, "ground_state": {"method": "r²SCAN+rVV10", "program": "dft", "energy_above_hull_meV_per_atom": 13, "magnetic_order": "none"}, "notes_on_the_results": {"notes": ["Every transition is moved up by 0.64 eV, which makes the least direct gap 2.60 eV, as in HSE06. The band gap in HSE06 is 2.33 eV, and without phonons nothing is absorbed between the two.", "The transition across r²SCAN+rVV10's least direct gap, at Γ, is weak: its Kane energy 2|p|²/m is 0.36 eV, as a mean over polarisations (0.55 across c and 0.00 along c). That is summed over the 2 transitions within about 0.03 eV of the lowest. The first transition at that point whose mean Kane energy is 1 eV or more lies 1.15 eV higher.", "The polarisations' onsets lie close together: their spread, from where one reaches 1 per μm to where all do, is 0.06 eV.", "Up to 10 eV, the mean ε₂, smoothed by 0.1 eV, has peaks of 14 at 3.6 eV, 8.7 at 6.1 eV and 3.9 at 9.7 eV.", "The mean index rises by 0.3628 from 656 to 486 nm, for an Abbe number of 4.6, which doesn't count, since the crystal absorbs at or near those wavelengths.", "Sunlight (AM1.5G) offers 8.5 mA/cm² above the band gap of 2.33 eV, of which a film 500 nm thick on a mirror, with no reflection at its front, absorbs 4.4 by direct transitions. With only the radiative loss of a perfect absorber with that gap, a film's efficiency would be 8.2%.", "Spin–orbit coupling, which is left out, narrows the least direct gap by 0.37 eV, and may move the onsets by as much. A solar cell's efficiency could be far from this one."]}, "run_times": {"this_property": ["HSE06 single point with band energies (6 atoms, 49 k-points, bands at 5 k-points): 13 s on 16 vCPUs (Intel Xeon 6975P-C).", "r²SCAN+rVV10 single point with independent-particle optics (6 atoms, 100 k-points, 50-point k-mesh for the optics, 77 bands, k·p interpolation between the k-points): 31 s on 4 vCPUs (Intel Xeon).", "r²SCAN+rVV10 single point with independent-particle optics (6 atoms, 100 k-points, 1 k-point for the optics, 14 empty bands): 14 s on 4 vCPUs (AMD EPYC).", "Together these used 6.5 vCPU-minutes."]}}